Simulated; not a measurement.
{"formula": "K3BaI4", "space_group": "P6_3/mmc", "property": "effective masses", "method": {"name": "r²SCAN+rVV10 without spin–orbit coupling or phonons, as the bare bands' conductivity masses, averaged over each edge's carriers at 300 K", "program": "The DFT code and BoltzTraP2 26.3.1", "known_error": "We have no test on magnets, whose masses depend strongly on the functional."}, "notes": ["A carrier's mass is the harmonic mean over directions.", "The distance to the next band is the least at one k-point, among the states within 0.1 eV of the edge.", "A density-of-states mass is that of one band with both spins which would hold as many carriers.", "Spin–orbit coupling splits a degenerate valence top, and can make the holes' density-of-states mass lighter.", "The moments are held in their order, which a real crystal may have lost at 300 K. Another order, even of nearly the same energy, can halve or double a heavy mass.", "Values are capped at 50 mₑ. A heavier mass is only rough, and the interpolation's noise can make it far too light.", "The remaining notes are on the crystal's structure and ground state.", "r²SCAN+rVV10 can choose the wrong magnetic order, or give one to a crystal that really has none."], "caution": "The crystal's structure or ground state is in some doubt; see the notes after the results.", "structure": {"cell": {"a": 4.821, "c": 34.088}, "sites": [["K", "2a", 0, 0, 0], ["K", "4f", "1/3", "2/3", 0.6222], ["Ba", "2c", "1/3", "2/3", 0.25], ["I", "4e", 0, 0, 0.1826], ["I", "4f", "1/3", "2/3", 0.0612]], "relaxed_in": "r²SCAN+rVV10", "starting_structure": "a calculated one from the Alexandria database"}, "values": {"electron_mass_mₑ": 0.49, "electron_masses_by_direction_mₑ": {"in the ab plane": 0.47, "along c": 0.55}, "electron_density_of_states_mass_mₑ": 0.33, "effective_density_of_conduction_states_at_300_K_per_cm3": 4.8e+18, "conduction_bottom_at": "Γ", "distance_to_the_next_conduction_band_of_its_spin_eV": 0.0, "distance_to_the_conduction_bottom_of_the_other_spin_eV": 0.25, "hole_mass_mₑ": 0.78, "hole_masses_by_direction_mₑ": {"in the ab plane": 0.52, "along c": "over 50"}, "hole_density_of_states_mass_mₑ": 1.2, "effective_density_of_valence_states_at_300_K_per_cm3": 3.1e+19, "valence_top_at": "H", "distance_to_the_next_valence_band_of_its_spin_eV": 0.0, "distance_to_the_valence_top_of_the_other_spin_eV": "over 3"}, "ground_state": {"method": "r²SCAN+rVV10", "program": "dft", "energy_above_hull_meV_per_atom": 5, "magnetic_order": "ferromagnetic", "kind_of_order_is_decided_in_this_method": false}, "notes_on_the_results": {"notes": ["Holes, whose edge lies at H: 0.52 mₑ in the ab plane and over 120 along c, with a harmonic mean of 0.78. Their density-of-states mass, that of one band with both spins which would hold as many carriers as all their valleys do, is 1.16 mₑ. Two bands of one spin meet at the edge, to within 5 meV. The other spin's edge lies about 4.24 eV lower.", "The remaining notes are on the crystal's structure and ground state.", "The magnetic order is undecided, since the lowest states are too close to rank with confidence.", "The gap depends on the order: in r²SCAN+rVV10 and on the same k-points, another state, with opposed spins and no net moment, has a gap that is 0.10 eV wider.", "In r²SCAN+rVV10, a gap as narrow as this crystal's is often half the real one, or less."]}, "run_times": {"this_property": ["r²SCAN+rVV10 single point with band energies, 7 runs (16 atoms, 128 k-points, spin-polarised): from 8 s (bands at 1 k-point) to 3.0 min (bands at 320 k-points) on 16 vCPUs, summing to 8.6 min.", "BoltzTraP2, band interpolation and Boltzmann transport (16 atoms, 10 bands, 134 irreducible k-points): 21 s on 4 vCPUs (AMD EPYC).", "Together these used 2.3 vCPU-hours."]}}